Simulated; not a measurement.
{"formula": "Ba6Mg7F26", "space_group": "Immm", "property": "orbital make-up of the electronic states", "method": {"name": "r²SCAN, with Löwdin's projections of the states", "program": "our DFT code", "known_error": "In our tests on 61 crystals, our DFT code and VASP agreed within 0.05 eV on a centre and 1 point on a share nine times in ten, but another choice of orbitals often changes a share by 10 to 60% of itself, and typically moves a centre by 0.1 eV, or by 0.3 for an early metal's d and 0.7 for a metal's p."}, "notes": ["Our DFT code projects the states on free atoms' orbitals, made orthogonal by Löwdin's method, and our own script averages over energy, so counts and shares are approximate.", "A shell's centre is the mean energy of the middle 80% of its filled states, over all its element's atoms, and its marks are the means around their 10% and 90% points. Its count includes its share of the bonds, so a formally empty shell has one too.", "What a shell has below the lowest energy that is counted, as in the 2s bands of N, O and F, is left out, so its count can be short.", "Energies are from the valence-band top, and states are counted down to −12 eV, or −17 for Ba 5p. A shell may have gaps between its marks, so its centre is a mean and needn't be a level. Weight in a distant band can pull a mark far out, and the centre too.", "The shares of the highest filled and the lowest empty state are means over any states that are degenerate with them. Those within 0.3 eV can differ, since a flatter band nearby can outweigh that state.", "The empty d shell of Ba is projected on for the shares, and not for the counts.", "The d shell of Ba is wide enough to take in part of the neighbours' states, so its weight in the filled states can be too high.", "These states are calculated without spin–orbit coupling, which would split Ba 5p.", "The remaining notes are on the crystal's structure and ground state.", "The gap of a halide in r²SCAN is typically 25 to 35% too narrow, by our tests."], "caution": "Some of these results are doubtful; see the notes after them.", "values": {"filled_shells": {"Ba 5p": {"electrons_per_atom": 5.9, "centre_eV": -8.52, "lower_mark_eV": -8.7, "upper_mark_eV": -7.4}, "F 2p": {"electrons_per_atom": 5.8, "centre_eV": -1.38, "lower_mark_eV": -2.8, "upper_mark_eV": -0.4}}, "shares_within_0.3_eV_of_the_valence_band_top_percent": {"F 2p": 97, "Ba 5d": 1, "the rest": 2}, "shares_within_0.3_eV_of_the_conduction_band_bottom_percent": {"Ba 5d": 8, "F 2p": 2, "the rest": 91}, "shares_of_the_highest_filled_state_percent": {"F 2p": 96, "the rest": 4}, "shares_of_the_lowest_empty_state_percent": {"Ba 5d": 5, "F 2p": 1, "the rest": 95}}, "structure": {"cell": {"a": 5.834, "b": 12.132, "c": 15.038}, "sites": [["Ba", "4i", 0, 0, 0.1468], ["Ba", "8l", 0, 0.2395, 0.351], ["Mg", "2b", 0, 0.5, 0.5], ["Mg", "4f", 0.2532, 0.5, 0], ["Mg", "4g", 0, 0.2323, 0], ["Mg", "4j", 0.5, 0, 0.2789], ["F", "4i", 0, 0, 0.4113], ["F", "4j", 0.5, 0, 0.1303], ["F", "4j", 0.5, 0, 0.4108], ["F", "8l", 0, 0.2193, 0.1274], ["F", "8n", 0.2507, 0.1123, 0], ["F", "8n", 0.2562, 0.3367, 0], ["F", "16o", 0.2322, 0.3865, 0.2421]], "relaxed_in": "r²SCAN", "starting_structure": "a calculated one from the Materials Project"}, "ground_state": {"method": "r²SCAN", "program": "our DFT code", "energy_above_hull_meV_per_atom": 1, "magnetic_order": "none"}, "notes_on_the_results": {"notes": ["The highest energy at which Ba 5p holds most of the states is −8.29 eV, and the next band begins 4.45 eV above that.", "The rest of the states lies in shells that aren't named, such as most elements' outer s, or in no orbital, as between the atoms. At the conduction-band bottom it is so large that the named shells are a poor description. Most metals' empty p shells aren't projected on, so their neighbours' counts and shares take in part of that weight."]}, "run_times": {"this_property": ["Our DFT code, r²SCAN single point with density of states, 2 runs (39 atoms, 5×5×5 k-mesh, 11×11×11 k-mesh for the density of states): 2.3 min each on 16 vCPUs (AMD EPYC).", "Of these, the runs added for the analysis of the shells (methods run: r²SCAN) used 37 vCPU-minutes.", "Of these, the runs added for the analysis of the band edges (methods run: r²SCAN) used 37 vCPU-minutes.", "A calculation may also rest on runs that weren't added for it."]}}